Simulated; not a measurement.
{"material": "amorphous Sc₀.₉Hf₀.₁O₁.₅₅ on monolayer MoS₂", "family": "amorphous insulators on monolayer channels", "design": {"channel": "MoS2", "host": "Sc", "guest": "Hf", "share": 0.1, "nitrogen": 0}, "what": "one periodic stack of amorphous Sc₀.₉Hf₀.₁O₁.₅₅ and monolayer MoS₂, with two interfaces", "formula": "Hf5Mo12Sc42H8O77S24", "method": "A stack is periodic, with one perfect trigonal prismatic sheet of 12 formula units between the two faces of a film of the insulator. The film was melted and quenched alone by the learned potential PET-MAD, with every mass set to 25 u, and four hydrogens on each face, which extra anions balance (two H₂O in an oxide). Restraints kept it within 21 Å, the anions apart, and each hydrogen on an anion near its face. That potential, with D3's dispersion, laid the sheet on the film and set the stack's height. Then r²SCAN+rVV10 relaxed its atoms for up to about eight steps at Γ, and r²SCAN at one other k-point lined up the sheet and the film's middle by the potentials at their atoms. The insulator's edges are medians over 6 cells of the glass alone, which PET-MAD quenched and r²SCAN relaxed. They are from PBE0 with 1/ε∞ of exact exchange, in one snapshot of PET-MAD's zero-point and 300 K vibrations. The sheet is cut from the 2H crystal, as r²SCAN+rVV10 relaxes that. Its edges are the free sheet's in HSE06, each moved as spin–orbit coupling moves r²SCAN's. The code is our DFT code, but for the crystal, the spin–orbit shifts and the glass's ε∞, which are VASP's.", "check_against_measurements": {"summary": "This method failed its check, against 20 barriers for holes by photoemission on MoS₂ and WS₂ of one or more layers. A change of insulator was 1.31 eV off (root mean square), where 0.5 was allowed and predicting no change gives 1.28. The values were 1.0 eV off, and the worst, one each of TiO₂ and ZnO, 2.5 eV. Three changes of channel on silica were 0.95 eV off, against 0.57. Six conduction edges by internal photoemission were from 0.4 eV too low to 1.4 eV too high. These figures are from before hydrogen was tethered to the anions in the melt. The channel's gap, which the barrier for electrons subtracts, is unchecked, as are the density, the permittivity and the bonds.", "properties": {}}, "caveats": ["The barriers rest on the dipoles of the film's faces, which the potential and the assumed amount of hydrogen set, and the standard errors leave that out. The potential feels no long-range field, and nothing keeps a film unpolarised. So a stack's barriers are for the film's middle, between faces whose own can differ by 2 eV. An insulator that is grown on a sheet may meet it quite differently, and its screening of the sheet's gap isn't included.", "A stack has a gap if r²SCAN gives it over 0.3 eV at its one k-point. The others are averaged in, and the mean is unsound if they are the majority.", "By our own rule, a cell is partly crystallised if its cations' strongest Bragg peak is over half a perfect crystal's. Glassy ones have 0.15 to 0.4 of it, and some lie between.", "The hybrid's gaps of these glasses can miss those of real films by about 2 eV either way. Silica's is 9.9 eV against a measured 8.9 (Afanas'ev and Stesmans, 2000).", "The quick quench leaves defects in some films, such as molecules of water, or silicon with under four anions."], "this_stack": {"electron_barrier_ev": 3.168, "hole_barrier_ev": 0.592, "r2scan_gap_at_one_k_point_ev": 1.826}, "mean_of_all_stacks": {"electron_barrier_ev": 2.946, "hole_barrier_ev": 0.813, "percent_with_a_gap": 100.0}, "partly_crystallised": false, "strongest_bragg_peak_of_the_cations": 0.249, "closest_pair_across_without_hydrogen": {"atoms": "S–Sc", "angstrom": 2.75}, "hydrogens_on_no_anion": 0, "oxygens_with_two_or_more_hydrogens": 1, "quench_ps": 14.7, "structure_from_learned_potential": {"lattice_angstrom": [[11.0, 0.0, 0.0], [-5.5, 9.526, 0.0], [0.0, 0.0, 23.744]], "sites_fractional": [["Mo", 0.1621, 0.6814, 0.0776], ["S", 0.8256, 0.3484, 0.0116], ["S", 0.8271, 0.3486, 0.1428], ["Mo", 0.3281, 0.0144, 0.0773], ["S", 0.9949, 0.6803, 0.0132], ["S", 0.9937, 0.681, 0.143], ["Mo", 0.16, 0.1814, 0.0768], ["S", 0.8261, 0.8476, 0.0125], ["S", 0.8275, 0.8497, 0.1407], ["Mo", 0.3263, 0.5144, 0.0773], ["S", 0.994, 0.1829, 0.0107], ["S", 0.992, 0.1849, 0.1407], ["Mo", 0.4936, 0.8478, 0.0773], ["S", 0.1616, 0.516, 0.0114], ["S", 0.1595, 0.5143, 0.1428], ["Mo", 0.4931, 0.3473, 0.0778], ["S", 0.1612, 0.0143, 0.0117], ["S", 0.1612, 0.0145, 0.1423], ["Mo", 0.6572, 0.6789, 0.0776], ["S", 0.3276, 0.3482, 0.0119], ["S", 0.3259, 0.3478, 0.143], ["Mo", 0.8261, 0.0174, 0.0762], ["S", 0.4927, 0.6806, 0.0119], ["S", 0.4919, 0.6807, 0.1429], ["Mo", 0.6598, 0.1812, 0.0773], ["S", 0.3278, 0.8482, 0.0118], ["S", 0.3278, 0.8482, 0.1431], ["Mo", 0.8254, 0.5136, 0.0777], ["S", 0.4936, 0.1815, 0.0121], ["S", 0.4938, 0.1809, 0.1428], ["Mo", 0.9958, 0.8482, 0.0772], ["S", 0.6587, 0.5135, 0.0122], ["S", 0.6594, 0.5145, 0.1436], ["Mo", 0.9933, 0.3502, 0.0762], ["S", 0.659, 0.0151, 0.0113], ["S", 0.6606, 0.0151, 0.1427], ["Sc", 0.843, 0.1959, 0.4344], ["O", 0.0646, 0.1188, 0.2486], ["O", 0.4998, 0.2163, 0.2832], ["O", 0.1185, 0.6671, 0.3834], ["O", 0.2439, 0.657, 0.4992], ["O", 0.5959, 0.2921, 0.385], ["O", 0.538, 0.77, 0.5867], ["Hf", 0.7283, 0.6358, 0.3221], ["Sc", 0.6122, 0.5527, 0.7581], ["O", 0.949, 0.393, 0.7144], ["Sc", 0.9062, 0.9655, 0.3992], ["Sc", 0.6116, 0.0508, 0.7661], ["Sc", 0.8778, 0.9082, 0.2532], ["O", 0.7066, 0.2333, 0.4797], ["O", 0.1476, 0.4639, 0.297], ["O", 0.0746, 0.8615, 0.5998], ["O", 0.9434, 0.0344, 0.7972], ["O", 0.2478, 0.5013, 0.4118], ["O", 0.7148, 0.3148, 0.5922], ["Sc", 0.9767, 0.9183, 0.5342], ["Sc", 0.1878, 0.3005, 0.431], ["O", 0.2567, 0.5345, 0.7154], ["O", 0.4786, 0.9269, 0.2782], ["Sc", 0.693, 0.6818, 0.4625], ["Sc", 0.7821, 0.3806, 0.7632], ["O", 0.1019, 0.8685, 0.794], ["Sc", 0.2764, 0.3872, 0.7655], ["O", 0.8782, 0.7094, 0.8994], ["Sc", 0.2573, 0.0429, 0.6213], ["O", 0.0059, 0.5898, 0.6052], ["Sc", 0.4448, 0.7153, 0.7589], ["O", 0.9384, 0.5664, 0.4868], ["Sc", 0.5359, 0.0903, 0.4274], ["O", 0.6355, 0.218, 0.7095], ["O", 0.4858, 0.5004, 0.5847], ["O", 0.1147, 0.3818, 0.8078], ["O", 0.5253, 0.9369, 0.4823], ["O", 0.6464, 0.4759, 0.4971], ["Sc", 0.4545, 0.8668, 0.629], ["Sc", 0.6995, 0.2675, 0.3166], ["O", 0.4491, 0.5516, 0.795], ["O", 0.9071, 0.041, 0.5728], ["O", 0.7868, 0.6132, 0.6232], ["Sc", 0.4094, 0.7473, 0.4451], ["O", 0.9508, 0.9011, 0.6951], ["O", 0.3472, 0.9738, 0.3896], ["Sc", 0.174, 0.7556, 0.5572], ["Sc", 0.5577, 0.1417, 0.5537], ["Sc", 0.9211, 0.7031, 0.8114], ["O", 0.7565, 0.7224, 0.8041], ["O", 0.3559, 0.2729, 0.428], ["Sc", 0.6335, 0.8893, 0.3253], ["O", 0.1207, 0.6999, 0.7072], ["Hf", 0.9654, 0.7176, 0.6698], ["O", 0.0229, 0.3241, 0.4851], ["O", 0.2822, 0.3769, 0.5113], ["O", 0.4328, 0.1472, 0.4903], ["Sc", 0.3417, 0.3495, 0.6358], ["O", 0.1609, 0.1605, 0.6108], ["O", 0.8953, 0.8276, 0.4605], ["Sc", 0.0097, 0.753, 0.4245], ["O", 0.6445, 0.0452, 0.5974], ["O", 0.9659, 0.2759, 0.6168], ["O", 0.8416, 0.5955, 0.7352], ["O", 0.1114, 0.2124, 0.7173], ["O", 0.2856, 0.7228, 0.7992], ["O", 0.0838, 0.9499, 0.3875], ["O", 0.615, 0.8818, 0.7922], ["Sc", 0.1077, 0.0393, 0.7605], ["O", 0.9441, 0.5255, 0.8252], ["O", 0.9037, 0.3959, 0.3926], ["O", 0.8056, 0.0118, 0.463], ["O", 0.7557, 0.7793, 0.5447], ["O", 0.7882, 0.4847, 0.3012], ["O", 0.8042, 0.0732, 0.7046], ["O", 0.9173, 0.7802, 0.2908], ["Sc", 0.3293, 0.5233, 0.3363], ["O", 0.4315, 0.3773, 0.709], ["Sc", 0.994, 0.5169, 0.3131], ["O", 0.7917, 0.6085, 0.4001], ["O", 0.6743, 0.7699, 0.2708], ["Sc", 0.9494, 0.2149, 0.7735], ["Sc", 0.3625, 0.5892, 0.554], ["Sc", 0.2926, 0.8236, 0.3317], ["O", 0.2749, 0.048, 0.704], ["Sc", 0.1198, 0.5508, 0.7722], ["Hf", 0.079, 0.2493, 0.5531], ["Sc", 0.0811, 0.5181, 0.4473], ["O", 0.5133, 0.5023, 0.3298], ["O", 0.1413, 0.8642, 0.4907], ["Sc", 0.2372, 0.0427, 0.4454], ["Hf", 0.4422, 0.3369, 0.5126], ["O", 0.7073, 0.7868, 0.3811], ["Sc", 0.4279, 0.2999, 0.3459], ["O", 0.8844, 0.2962, 0.2858], ["O", 0.4201, 0.2351, 0.5882], ["O", 0.6215, 0.7107, 0.7011], ["Sc", 0.6447, 0.6765, 0.6177], ["O", 0.7801, 0.2165, 0.8027], ["Sc", 0.2794, 0.8779, 0.757], ["Sc", 0.4594, 0.2169, 0.7487], ["O", 0.2414, 0.3045, 0.3361], ["Sc", 0.7561, 0.4239, 0.4363], ["Sc", 0.7739, 0.8792, 0.756], ["Sc", 0.7762, 0.2199, 0.6507], ["Sc", 0.1136, 0.5032, 0.6502], ["O", 0.6108, 0.3826, 0.7903], ["Hf", 0.0297, 0.2409, 0.3057], ["O", 0.1105, 0.1106, 0.4908], ["O", 0.4218, 0.7463, 0.3577], ["Sc", 0.9675, 0.086, 0.6581], ["O", 0.6757, 0.0929, 0.3698], ["O", 0.4489, 0.8834, 0.7103], ["O", 0.4408, 0.0526, 0.7922], ["O", 0.2852, 0.2082, 0.8019], ["O", 0.2185, 0.4263, 0.6038], ["Sc", 0.693, 0.9336, 0.5356], ["Sc", 0.8197, 0.5044, 0.564], ["O", 0.1271, 0.7207, 0.2753], ["O", 0.8536, 0.0207, 0.3127], ["O", 0.3607, 0.9554, 0.5856], ["O", 0.0012, 0.1894, 0.3879], ["O", 0.5035, 0.659, 0.48], ["O", 0.2772, 0.6842, 0.6081], ["H", 0.4702, 0.9164, 0.2378], ["H", 0.0618, 0.7576, 0.2742], ["H", 0.1492, 0.1556, 0.2266], ["H", 0.4542, 0.135, 0.2593], ["H", 0.3026, 0.2017, 0.8411], ["H", 0.8114, 0.7409, 0.9049], ["H", 0.9388, 0.4778, 0.8599], ["H", 0.9257, 0.7161, 0.9347]]}, "structure_after_r2scan": {"lattice_angstrom": [[11.0, 0.0, 0.0], [-5.5, 9.526, 0.0], [0.0, 0.0, 23.744]], "sites_fractional": [["Mo", 0.1824, 0.7277, 0.0743], ["S", 0.8477, 0.3955, 0.0077], ["S", 0.8483, 0.3949, 0.1397], ["Mo", 0.3494, 0.061, 0.0733], ["S", 0.0164, 0.7274, 0.009], ["S", 0.0152, 0.7275, 0.1401], ["Mo", 0.1807, 0.2275, 0.0736], ["S", 0.8474, 0.8938, 0.0087], ["S", 0.8479, 0.8945, 0.1385], ["Mo", 0.3474, 0.5606, 0.0741], ["S", 0.0147, 0.2286, 0.0075], ["S", 0.015, 0.2308, 0.1388], ["Mo", 0.5156, 0.8941, 0.0739], ["S", 0.1824, 0.562, 0.0079], ["S", 0.1808, 0.5607, 0.1401], ["Mo", 0.514, 0.3934, 0.0743], ["S", 0.1817, 0.0608, 0.0078], ["S", 0.1837, 0.0609, 0.1386], ["Mo", 0.6794, 0.7256, 0.0743], ["S", 0.3479, 0.3941, 0.0082], ["S", 0.3465, 0.3932, 0.1401], ["Mo", 0.8486, 0.0631, 0.0737], ["S", 0.5143, 0.7266, 0.0082], ["S", 0.5135, 0.7267, 0.1401], ["Mo", 0.6818, 0.2281, 0.0737], ["S", 0.349, 0.8937, 0.0079], ["S", 0.3492, 0.8947, 0.1397], ["Mo", 0.8474, 0.5611, 0.0741], ["S", 0.5153, 0.2282, 0.0078], ["S", 0.5152, 0.2269, 0.1395], ["Mo", 0.0159, 0.8941, 0.0738], ["S", 0.6794, 0.5595, 0.0087], ["S", 0.6804, 0.5597, 0.1405], ["Mo", 0.0149, 0.3956, 0.0733], ["S", 0.6817, 0.0613, 0.0079], ["S", 0.6819, 0.0618, 0.1398], ["Sc", 0.8373, 0.1825, 0.4348], ["O", 0.0542, 0.1109, 0.2442], ["O", 0.4913, 0.2007, 0.282], ["O", 0.1146, 0.6542, 0.3845], ["O", 0.238, 0.6436, 0.5007], ["O", 0.5893, 0.2774, 0.3854], ["O", 0.5319, 0.7568, 0.5881], ["Hf", 0.7228, 0.6241, 0.3232], ["Sc", 0.6074, 0.5402, 0.7606], ["O", 0.9454, 0.3809, 0.7162], ["Sc", 0.9019, 0.9529, 0.4005], ["Sc", 0.6073, 0.0384, 0.7669], ["Sc", 0.8705, 0.8978, 0.254], ["O", 0.7004, 0.2199, 0.48], ["O", 0.1416, 0.4524, 0.2984], ["O", 0.0681, 0.8484, 0.6017], ["O", 0.9393, 0.0244, 0.7995], ["O", 0.2428, 0.4882, 0.4128], ["O", 0.7096, 0.3018, 0.5929], ["Sc", 0.9699, 0.9047, 0.535], ["Sc", 0.1816, 0.2866, 0.4322], ["O", 0.2522, 0.5227, 0.7169], ["O", 0.4733, 0.9214, 0.2802], ["Sc", 0.6871, 0.6679, 0.464], ["Sc", 0.7767, 0.3677, 0.764], ["O", 0.1001, 0.8609, 0.7986], ["Sc", 0.2717, 0.3748, 0.7668], ["O", 0.8559, 0.6907, 0.8982], ["Sc", 0.2508, 0.0296, 0.6228], ["O", 0.0003, 0.5771, 0.6072], ["Sc", 0.4398, 0.7027, 0.7603], ["O", 0.933, 0.5534, 0.4873], ["Sc", 0.5296, 0.0758, 0.4283], ["O", 0.631, 0.2059, 0.7108], ["O", 0.4803, 0.4875, 0.5851], ["O", 0.1106, 0.3697, 0.8096], ["O", 0.519, 0.922, 0.4828], ["O", 0.6416, 0.4636, 0.4979], ["Sc", 0.4487, 0.8543, 0.6303], ["Sc", 0.6928, 0.254, 0.3171], ["O", 0.444, 0.5392, 0.7971], ["O", 0.9013, 0.0276, 0.5742], ["O", 0.7815, 0.6022, 0.6233], ["Sc", 0.4018, 0.7312, 0.4454], ["O", 0.9464, 0.8884, 0.6982], ["O", 0.3415, 0.9609, 0.3901], ["Sc", 0.1695, 0.7434, 0.5589], ["Sc", 0.5507, 0.1292, 0.5544], ["Sc", 0.9208, 0.6898, 0.8105], ["O", 0.754, 0.711, 0.8098], ["O", 0.3505, 0.2612, 0.4281], ["Sc", 0.6279, 0.8789, 0.3267], ["O", 0.1106, 0.6879, 0.7115], ["Hf", 0.9583, 0.7041, 0.6702], ["O", 0.0169, 0.3104, 0.4857], ["O", 0.2753, 0.3615, 0.5125], ["O", 0.4267, 0.1341, 0.4905], ["Sc", 0.3372, 0.3363, 0.6365], ["O", 0.1551, 0.1471, 0.6121], ["O", 0.8892, 0.8137, 0.4613], ["Sc", 0.003, 0.7379, 0.4262], ["O", 0.6381, 0.0326, 0.5984], ["O", 0.9613, 0.262, 0.6189], ["O", 0.8315, 0.5829, 0.7363], ["O", 0.1063, 0.2003, 0.7186], ["O", 0.2815, 0.7106, 0.8014], ["O", 0.0775, 0.9339, 0.3879], ["O", 0.6103, 0.8692, 0.794], ["Sc", 0.1032, 0.0278, 0.7625], ["O", 0.9401, 0.5124, 0.8259], ["O", 0.8975, 0.3831, 0.3932], ["O", 0.8003, 0.9988, 0.4639], ["O", 0.7491, 0.7665, 0.5454], ["O", 0.7814, 0.4714, 0.3024], ["O", 0.7986, 0.0599, 0.7065], ["O", 0.9098, 0.7674, 0.2898], ["Sc", 0.3246, 0.5111, 0.3366], ["O", 0.4278, 0.3668, 0.71], ["Sc", 0.9873, 0.5039, 0.315], ["O", 0.7864, 0.5953, 0.4006], ["O", 0.6682, 0.7612, 0.2697], ["Sc", 0.9447, 0.2038, 0.7743], ["Sc", 0.3566, 0.5767, 0.5552], ["Sc", 0.2838, 0.809, 0.3335], ["O", 0.2695, 0.0347, 0.7056], ["Sc", 0.1158, 0.5387, 0.7735], ["Hf", 0.0725, 0.2353, 0.5542], ["Sc", 0.0756, 0.5038, 0.4486], ["O", 0.5078, 0.4897, 0.3302], ["O", 0.1342, 0.8508, 0.4922], ["Sc", 0.2312, 0.0285, 0.4463], ["Hf", 0.4367, 0.3245, 0.5132], ["O", 0.7021, 0.7736, 0.381], ["Sc", 0.4224, 0.2871, 0.3462], ["O", 0.8787, 0.284, 0.2866], ["O", 0.4138, 0.2213, 0.5887], ["O", 0.6187, 0.698, 0.7038], ["Sc", 0.638, 0.6634, 0.619], ["O", 0.7751, 0.2049, 0.8044], ["Sc", 0.2746, 0.8664, 0.7594], ["Sc", 0.4549, 0.205, 0.7493], ["O", 0.2351, 0.2901, 0.3346], ["Sc", 0.7493, 0.4099, 0.4369], ["Sc", 0.7702, 0.867, 0.7588], ["Sc", 0.7696, 0.2054, 0.651], ["Sc", 0.1075, 0.4874, 0.6515], ["O", 0.6057, 0.3695, 0.7919], ["Hf", 0.0253, 0.2296, 0.3062], ["O", 0.1027, 0.0959, 0.4906], ["O", 0.4153, 0.7323, 0.3578], ["Sc", 0.9628, 0.0729, 0.6595], ["O", 0.6698, 0.0791, 0.3702], ["O", 0.4431, 0.8704, 0.712], ["O", 0.4373, 0.0414, 0.7938], ["O", 0.282, 0.197, 0.8027], ["O", 0.2131, 0.4129, 0.6047], ["Sc", 0.6862, 0.9202, 0.5365], ["Sc", 0.8144, 0.4919, 0.5645], ["O", 0.1202, 0.7089, 0.2758], ["O", 0.8492, 0.0089, 0.314], ["O", 0.3541, 0.9419, 0.5863], ["O", 0.9964, 0.1776, 0.3883], ["O", 0.4975, 0.6454, 0.481], ["O", 0.2709, 0.6711, 0.6101], ["H", 0.4607, 0.9093, 0.24], ["H", 0.0532, 0.7439, 0.2753], ["H", 0.1493, 0.1385, 0.2339], ["H", 0.4467, 0.1038, 0.2696], ["H", 0.3032, 0.1895, 0.8414], ["H", 0.7926, 0.7233, 0.8832], ["H", 0.933, 0.4619, 0.86], ["H", 0.9184, 0.7572, 0.9257]]}, "definitions": "The barrier for holes is the channel's valence edge less the insulator's, and that for electrons is the insulator's conduction edge less the channel's. By our own rule, the glass's valence edge passes over one filled level for every 20 anions, which in oxides usually puts it 0.2 to 0.7 eV under the highest, and with nitrogen can put it further. Its conduction edge passes over up to as many empty levels that are spread over fewer than ten atoms.", "run_times": ["r²SCAN and HSE06 on the channel in our DFT code, 2 runs (3 to 12 atoms): 8 to 30 s each on 16 vCPUs (AMD EPYC, Intel Xeon).", "melt, quench and vibrations of the glass with PET-MAD, 6 runs (102 atoms): 848 to 882 s each on 4 vCPUs (Intel Xeon).", "r²SCAN relaxation of the glass in our DFT code, 6 runs (102 atoms): 96 to 300 s each on 16 vCPUs (AMD EPYC, Intel Xeon).", "levels of the glass in our DFT code, once with HSE06 and twice with dielectric-dependent PBE0, 6 runs (102 atoms): 408 to 604 s each on 16 vCPUs (AMD EPYC, Intel Xeon).", "melt and quench of the film with PET-MAD, 16 runs (132 atoms): 2,021 to 2,594 s each on 4 vCPUs (AMD EPYC).", "relaxation of the sheet on the film with PET-MAD and D3, 16 runs (168 atoms): 514 to 681 s each on 4 vCPUs (AMD EPYC).", "r²SCAN+rVV10 relaxation of the stack in our DFT code, 16 runs (168 atoms): 72 to 140 s each on 16 vCPUs (AMD EPYC, Intel Xeon)."]}